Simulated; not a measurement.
{"material": "amorphous Ge₆₃Nb₂₉Ti₈ oxide", "nominal_atomic_percent": {"Ge": 20.03, "Nb": 9.22, "O": 68.2, "Ti": 2.54}, "how_its_cells_were_made": "The learned potential PET-MAD-S 1.6 cooled 6 melts of about 100 atoms (starting temperature 3100 to 4200 K) at 67 to 91 K/ps, with its pressure corrected to DFT's, to 45% of their starting temperature, and then to 300 K in a few ps. VASP, in r²SCAN+rVV10 without spin, then relaxed each glass's atoms and volume at 0 K. Springs kept the hot anions from pairing. So fast a quench leaves more disorder than a real glass has, and the composition may really crystallise or unmix.", "cell": "Number 1 of 6. One cell's values scatter about the glass's.", "atoms_in_the_cell": {"Ge": 20, "Nb": 10, "O": 69, "Ti": 2}, "structure": {"method": "A learned potential's quench, last relaxed in r²SCAN+rVV10 by our DFT code.", "cubic_cell_side_angstrom": 11.611, "positions_angstrom": {"Ge": [[7.69, 11.59, 8.17], [6.08, 2.29, 9.64], [10.6, 5.07, 2.5], [8.73, 3.55, 0.58], [1.72, 2.41, 6.21], [6.98, 0.98, 1.68], [9.8, 10.72, 10.27], [2.77, 8.49, 10.85], [10.65, 2.39, 9.8], [11.08, 4.28, 5.41], [4.08, 3.11, 0.17], [6.98, 5.49, 9.7], [0.7, 9.41, 8.88], [2.02, 3.46, 9.17], [9.01, 8.9, 0.87], [0.06, 7.16, 0.41], [9.11, 2.44, 6.96], [2.25, 6.63, 8.52], [9.62, 7.19, 9.74], [5.99, 9.82, 6.18]], "Nb": [[4.72, 7.98, 3.45], [5.74, 9.49, 0.91], [8.7, 10.66, 3.98], [3.96, 2.12, 3.34], [10.49, 7.66, 6.42], [5.8, 2.81, 6.36], [5.26, 6.48, 6.74], [0.4, 10.91, 5.79], [7.95, 6.95, 4.15], [2.86, 10.39, 4.26]], "O": [[7.35, 10.39, 5.23], [5.06, 4.45, 0.78], [10.32, 2.82, 8.15], [5.12, 9.82, 2.56], [8.71, 0.71, 6.93], [2.59, 2.35, 4.71], [4.98, 7.32, 1.72], [5.2, 2.33, 8.15], [0.17, 10.53, 7.69], [10.62, 5.84, 6.11], [10.51, 8.1, 1.28], [6.17, 10.92, 7.55], [7.28, 8.41, 1.11], [4.7, 6.6, 4.74], [0.49, 1.17, 6.07], [0.09, 8.79, 5.73], [7.12, 6.01, 5.5], [11.17, 6.68, 10.4], [7.32, 1.07, 9.49], [9.74, 3.48, 10.79], [8.63, 5.83, 9.27], [4.23, 9.23, 11.42], [3.48, 6.74, 7.27], [11.12, 9.54, 10.16], [5.03, 1.6, 5.26], [2.34, 10.76, 6.04], [4.43, 3.96, 3.48], [3.43, 0.2, 3.27], [8.66, 10.38, 8.97], [9.02, 8.1, 5.35], [6.83, 3.41, 4.72], [4.62, 9.64, 5.13], [6.49, 11.2, 0.69], [8.13, 0.47, 2.92], [7.87, 5.07, 0.59], [6.66, 8.23, 3.88], [9.91, 7.97, 8.17], [6.17, 6.51, 10.87], [5.64, 1.64, 2.52], [9.23, 10.58, 0.31], [1.55, 5.06, 8.63], [2.5, 2.45, 7.8], [5.11, 1.88, 11.06], [9.78, 3.11, 5.49], [3.13, 7.02, 9.98], [1.02, 10.58, 3.96], [0.9, 3.94, 6.29], [10.45, 0.71, 10.13], [3.25, 3.75, 10.38], [1.59, 8.02, 0.45], [7.77, 2.09, 0.62], [8.96, 9.35, 2.75], [0.01, 4.52, 3.79], [6.05, 8.19, 6.85], [6.02, 5.77, 8.24], [4.98, 4.51, 6.12], [6.87, 3.79, 10.06], [6.76, 5.75, 2.91], [0.14, 5.68, 1.33], [0.96, 7.78, 8.13], [9.78, 3.62, 1.98], [9.45, 6.2, 3.22], [2.21, 9.7, 9.7], [3.23, 2.47, 1.56], [8.76, 8.24, 10.78], [10.22, 11.05, 4.93], [2.95, 8.61, 3.48], [7.53, 3.09, 7.25], [0.73, 2.7, 10.06]], "Ti": [[5.85, 4.77, 4.24], [6.19, 5.81, 0.97]]}}, "density": {"method": "The volume that VASP's r²SCAN+rVV10 gave after the learned potential's quench.", "known_error": "It was 4% from the measured density (root mean square) in 45 oxide glasses and dense films.", "g_per_cm3": 3.8}, "thermal_conductivity": {"method": "Calculated by the harmonic theory of Allen and Feldman, in r²SCAN+rVV10 without spin, by our plane-wave PAW DFT code. That relaxed the cell's atoms again at its volume, to 0.003 eV/Å, and found its force constants by perturbation theory, at 500 eV and Γ. They were interpolated to 4×4×4 wavevectors, with the long-ranged forces of the Born charges. A mode's diffusivity sums its couplings to the others by the heat flux, and we gave that sum's delta function a Gaussian's standard deviation of 1.1 meV, which is four spacings of the lower half of the modes. The modes have Bose–Einstein statistics, and the structure is frozen at every temperature. Anharmonicity, the long free paths of sound waves, any electrons' heat and a film's interfaces are left out.", "known_error": "It usually reads low, and it failed its check on films. For about 55 bulk oxide glasses at room temperature, it gave a median 0.8 of the measured value, and 0.65 to 1.1 for eight in ten. About a quarter of those were measured as diffusivities, which we multiplied by our own heat capacities. For 19 oxide and nitride films the median was 0.8 too, but that range was 0.5 to 1.6, and it predicted the changes between one laboratory's films no better than assuming none. In–Zn and In–Ga–Zn oxides read 0.45 to 0.75, and no oxide of Hf or Zr could be checked. Other temperatures are nearly unchecked, and the cold values can be much lower still, as Si₃N₄'s was at 100 K.", "at_300_k_w_per_m_k": 0.638, "along_x_y_and_z_at_300_k_w_per_m_k": [0.605, 0.587, 0.722], "by_temperature_w_per_m_k": {"100 K": 0.38, "150 K": 0.488, "200 K": 0.556, "250 K": 0.603, "300 K": 0.638, "400 K": 0.684, "500 K": 0.712, "600 K": 0.73}}, "dielectric_response": {"method": "Perturbation theory in r²SCAN+rVV10 by our DFT code, on a shifted 2×2×2 mesh, with the ions' part from the harmonic modes at Γ. One soft mode can dominate that part in a cell.", "known_error": "These weren't themselves checked against measurements. In 356 oxide cells both constants were a median 2% above those of a method in VASP, whose static constant erred by about 25% against measured oxides. That one was 1.6 to 1.8 times too high for five of nine films with much La or Zr, and only 0.4 to 0.6 of the four highest measured constants, those of Nb₂O₅, SrTa₂O₆, LaLuO₃ and a bismuth borate.", "electronic_dielectric_constant": 3.23, "static_dielectric_constant": 9.89, "mean_born_charges_e": {"Ge": 3.69, "Nb": 5.48, "O": -1.99, "Ti": 4.21}}, "run_times": ["r²SCAN+rVV10 relaxation, perturbation theory with a field and Allen–Feldman sums in our DFT code (101 atoms): 657 s on 16 vCPUs (AMD EPYC)."]}